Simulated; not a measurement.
{"formula": "BiMg2O2(PO4)", "space_group": "Pnma", "property": "point defect", "of": {"defect": "interstitial O"}, "method": {"name": "HSE06 supercell at one k-point, with the atoms held where r²SCAN left them after a search in PBEsol, and corrected for its size", "program": "VASP 6.6.1, with our DFT code for the band gap and the permittivities, and pydefect 0.10.1 for the correction"}, "notes": ["Charges from +2 to −2 were calculated, in a supercell of 80 atoms whose images lie 9.4 Å apart. There, at one mean-value k-point, away from Γ, VASP relaxed 16 defect structures with PBEsol, and then, with r²SCAN, the best at each charge that the defect held. A relaxation stops, often at its first step in the second functional, once it is predicted to gain under 4 meV more in the first or 8 meV in the second, and that gain is counted. One that runs out of steps may have up to 50 meV left. The size correction (after Kumagai and Oba) uses a static permittivity of 7.6 to 16.2 by axis.", "Each charge's spin was chosen at a k-point that splits degenerate levels, and in PBEsol unless another came close there, so a higher one may be the true one. Only its likeliest places were calculated, so a lower one may have been missed. Only the nearest neighbours are listed, so longer bonds may be left out.", "In such a compound of Bi, HSE06's gap may be too wide as well as too narrow, and the levels' depths err with it.", "The remaining notes are on the crystal's structure and ground state.", "With spin–orbit coupling a gap in r²SCAN is usually too narrow, so it needn't be nearer the real one than the gap without."], "caution": "Some of these results are doubtful; see the notes after them.", "values": {"host_band_gap_eV": 5.08, "stable_charges": [1, 0, -2], "further_charges_may_be_stable": true, "transition_levels": [{"charges": "+1/0", "above_valence_band_eV": 1.06, "below_conduction_band_eV": 4.02}, {"charges": "0/-2", "above_valence_band_eV": 2.74, "below_conduction_band_eV": 2.35}]}, "structure": {"cell": {"a": 11.901, "b": 5.286, "c": 7.808}, "sites": [["Bi", "4c", 0.0971, 0.25, 0.0088], ["Mg", "4c", 0.4011, 0.25, 0.1906], ["Mg", "4c", 0.4058, 0.25, 0.7984], ["P", "4c", 0.1983, 0.25, 0.4823], ["O", "4c", 0.2551, 0.25, 0.3068], ["O", "4c", 0.284, 0.25, 0.6274], ["O", "8d", 0.0045, 0.5019, 0.8281], ["O", "8d", 0.1245, 0.0077, 0.4946]], "relaxed_in": "r²SCAN", "starting_structure": "a calculated one from the Materials Project"}, "ground_state": {"method": "r²SCAN", "program": "our DFT code", "energy_above_hull_meV_per_atom": 0, "magnetic_order": "none"}, "notes_on_the_results": {"notes": ["VASP then ran HSE06 on five of the defect's structures and on the perfect cell, with the atoms held. Those are the states that were stable in r²SCAN or might become so, and the hybrid hasn't tested any other charge. The valence-band top is the perfect cell's highest level, moved by r²SCAN's step from its k-point to the true top, and the gap of 5.1 eV is HSE06's by our DFT code. These values leave out spin–orbit coupling, which narrows the ground state's gap by 0.45 eV.", "The study in r²SCAN has these doubts. At a charge of +2, but for the move of the valence-band top to HSE06's, holes are bound hardly more deeply than in the perfect crystal, if at all, and may lie on the host. So that charge isn't counted. Whether a charge more positive than +1 is stable isn't known, since that turns on an energy that this method can't give. The hybrid ran only on its structures, so a level beside a charge of +2 isn't settled here either.", "As the Fermi level rises through the gap, the defect's charge goes from +1 to 0, then −2. (+1/0) lies 1.06 eV above the valence-band top and 4.02 eV below the conduction-band bottom. (0/−2) lies 2.74 eV above the valence-band top and 2.35 eV below the conduction-band bottom. It takes more than one electron at once (negative U), and there the charge −1 lies 0.49 eV higher.", "Counting from the valence-band top, the study from r²SCAN's energies, in the same gap, has (+2/+1) at 0.17 eV; (+1/0) at 1.05 eV; (0/−2) at 2.54 eV. Not all of that study's levels are settled.", "At a charge of −2, it has 1 P at 1.72 Å, 1 Mg at 2.06 Å and 1 Bi at 2.41 Å, and one O atom has moved 1.1 Å away from it. At a charge of 0, it has 1 O at 1.45 Å. At a charge of +1, with one unpaired electron and 81% of the atoms' spin on two O, it has 1 O at 1.35 Å.", "At a charge of +1, HSE06 leaves a force of 1.5 eV/Å, net of any in the perfect cell, on an atom, so that state might gain up to some tenths of an eV by relaxing.", "The remaining notes are on the crystal's structure and ground state.", "The ground state's band edges weren't searched for again with spin–orbit coupling, so its gap with that may be too wide.", "Without spin–orbit coupling, a wide gap in r²SCAN of an oxide of Bi is typically within about 10% of the measured edge of absorption."], "on_the_method": {"known_error": "This sort of defect wasn't checked systematically, but donors' levels deeper than 0.1 eV were 0.3 eV from measured ones on average, and anion vacancies' 0.5 eV."}}, "run_times": {"this_property": ["Our DFT code, r²SCAN single point (40 atoms, 24 k-points): 18 s on 4 vCPUs (AMD EPYC).", "Our DFT code, HSE06 single point with band energies (40 atoms, 18 k-points, bands at 3 k-points): 3.0 min on 16 vCPUs (AMD EPYC).", "Our DFT code, r²SCAN single point with band energies (40 atoms, 54 k-points, bands at 4 k-points): 22 s on 16 vCPUs (Intel Xeon).", "Our DFT code, r²SCAN DFPT Γ-point phonons, permittivity and Born charges with their ground state (40 atoms, 24 k-points, further k-points of its own for the field's response): 3.3 min on 16 vCPUs (AMD EPYC).", "pydefect, finite-size charge corrections, 19 runs: 2 to 3 s each on 4 vCPUs, summing to 45 s.", "Its runs, timed or not, include those on the perfect crystal, and the semilocal search for the defect's structures."]}}